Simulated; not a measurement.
{"formula": "TiRh3Al2", "space_group": "P4/mmm", "property": "relaxed structure and formation energy", "method": {"name": "r²SCAN", "program": "dft", "known_error": "On alloys and other crystals with few anions or none in our tests, it missed measured formation enthalpies by 0.05 eV per atom and volumes by 1.5% on average. Its competing phases and elements may have used any of our builds. Put on one zero, their energies agreed within 0.13 meV per atom in nine of ten, but about one magnetic run in fifty ended in another state."}, "notes": ["A learned potential took the relaxation's first steps, and DFT finished it. No distortion of lower symmetry was looked for, except any that an order of spins or orbitals brings, so the crystal may be unstable against one.", "The hull is built from a list of measured and predicted phases of these elements, in the same method. Most of those were relaxed by a learned potential and then loosely by DFT, which in a few left the potential's cell as it was.", "In our tests the cohesive energies of 22 transition metals missed by 0.4 eV per atom on average, and a compound carries its elements' errors in proportion.", "The states at the Fermi level are averaged over about 0.1 eV.", "A label such as Rh1 counts that element's sites, in the structure's order.", "The formation energy is relative to ω-Ti (lower in r²SCAN than its usual form), fcc Rh and fcc Al.", "Our list of phases has no other structure of this formula, so none was compared."], "caution": "Some of these results are doubtful; see the notes after them.", "structure": {"cell": {"a": 3.06, "c": 8.851}, "sites": [["Ti", "1a", 0, 0, 0], ["Rh", "1d", 0.5, 0.5, 0.5], ["Rh", "2h", 0.5, 0.5, 0.1679], ["Al", "2g", 0, 0, 0.3381]], "relaxed_in": "r²SCAN", "before_relaxation": {"source": "a calculated one from the Alexandria database", "space_group": "P4/mmm", "cell": {"a": 2.948, "c": 9.686}, "sites": [["Ti", "1a", 0, 0, 0], ["Rh", "1d", 0.5, 0.5, 0.5], ["Rh", "2h", 0.5, 0.5, 0.1775], ["Al", "2g", 0, 0, 0.3383]]}}, "values": {"formation_energy_eV_per_atom": -1.043, "energy_above_hull_meV_per_atom": 65, "cohesive_energy_eV_per_atom": 5.74, "band_gap_eV": 0.0, "states_at_fermi_level_per_eV_per_atom": 0.64, "unenhanced_sommerfeld_coefficient_mJ_per_K2_per_mol_of_atoms": 1.5, "density_g_per_cm3": 8.22, "volume_Å3_per_atom": 13.82, "magnetic_order": "none", "dimensions_of_bonding": 3, "is_polar": false, "nearest_neighbours_Å": {"Rh–Al": 2.6, "Ti–Rh": 2.63}, "neighbours": {"Ti": "8 Rh at 2.63 Å, 2 Al at 2.99 Å and 4 Ti at 3.06 Å", "Rh1": "8 Al at 2.60 Å and 6 Rh (2 at 2.94 and 4 at 3.06 Å)", "Rh2": "4 Ti at 2.63 Å, 4 Al at 2.64 Å and 6 Rh (1 at 2.94, 1 at 2.97 and 4 at 3.06 Å)", "Al": "8 Rh (4 at 2.60 and 4 at 2.64 Å), 5 Al (1 at 2.87 and 4 at 3.06 Å) and 1 Ti at 2.99 Å"}, "lowest_mixture_of_other_formulas": [{"formula": "Rh2TiAl", "space_group": "I4/mmm", "share_of_atoms": 0.667, "formation_energy_eV_per_atom": -1.077, "structure_is_from": "OQMD"}, {"formula": "RhAl", "space_group": "Pm-3m", "share_of_atoms": 0.333, "formation_energy_eV_per_atom": -1.167, "structure_is_from": "the Materials Project"}], "energy_above_that_mixture_meV_per_atom": 65}, "notes_on_the_results": {"notes": ["In a separate calculation of its elastic constants at 0 K, a strain lowered the structure's energy, so it came out mechanically unstable. These values are for it undistorted.", "No lower state came from starting with parallel or opposed spins."]}, "run_times": {"relaxation_and_ground_state": ["The learned potential PET-MAD, first guess at the structure, which DFT may not use (6 atoms): 14 s on 4 vCPUs (AMD EPYC).", "r²SCAN single point, 14 runs: from 6 s (6 atoms, 384 k-points, light settings) to 31 s (12 atoms, 196 k-points, spin-polarised, light settings) on 4 vCPUs (AMD EPYC), summing to 2.9 min.", "r²SCAN relaxation (6 atoms, 432 k-points, 9 steps): 14 s on 4 vCPUs (AMD EPYC).", "r²SCAN single point with band energies (6 atoms, 486 k-points, bands at 247 k-points): 12 s on 4 vCPUs (AMD EPYC).", "Together these used 14 vCPU-minutes."]}}